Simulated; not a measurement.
{"formula": "LiInP2O7", "space_group": "P2_1", "property": "phonon spectrum", "method": {"name": "harmonic phonons by finite displacements in r²SCAN", "program": "The DFT code for the forces and phonopy 4.13 for the interpolation, with our own scripts for the force constants and sums", "known_error": "In our tests of r²SCAN on insulators without moments, the highest optical frequency at Γ, without any longitudinal shift, was typically 1.3% from the measured one (91 crystals) and the entropy at 298 K 1.2% (62), with nine in ten within about 6 and 4%, but one soft polar mode was 30% too low."}, "notes": ["The force constants are from frozen waves at 8 distinct wavevectors, on a superlattice that is at least 9 Å across.", "The LO–TO splitting is from Born charges and ε∞ found by perturbation theory with r²SCAN.", "The optical frequencies at Γ are without the shift of the longitudinal modes.", "On a superlattice under 10 Å across the displacements may be off by 5% or more, since it has few of the long waves on which they rest.", "The sums over the modes are given whether or not the crystal survives to each temperature, and leave out anharmonicity and thermal expansion.", "An instability between the calculated wavevectors could be missed, as could a weak one to a uniform strain.", "The Debye temperature is that of a Debye spectrum with the same mean frequency, and can lie far from the usual one, which rests on the sound waves.", "The dispersion's lines are in the reciprocal axes of the conventional cell, and run from Γ up to the wave that doubles the primitive cell. A point with * is interpolated, which is least sure for the lowest branches, and can make a real mode imaginary. At ζ = 0 the longitudinal modes have their shift for that direction. On a superlattice under 10 Å across, a low mode with * can be off by half or more, as one was in our test of HfVGe.", "Wavevectors q are in the reciprocal axes of the conventional cell.", "The remaining notes are on the crystal's structure and ground state.", "The gap in r²SCAN is typically 20 to 30% too narrow, by our tests."], "structure": {"cell": {"a": 4.915, "b": 8.461, "c": 7.098, "beta": 109.65}, "sites": [["Li", "2a", 0.1883, 0, 0.1676], ["In", "2a", 0.2165, 0.3579, 0.2326], ["P", "2a", 0.2012, 0.0706, 0.5776], ["P", "2a", 0.4039, 0.6771, 0.0314], ["O", "2a", 0.0682, 0.5444, 0.3697], ["O", "2a", 0.1377, 0.1524, 0.3766], ["O", "2a", 0.2101, 0.8226, 0.9934], ["O", "2a", 0.2336, 0.5234, 0.0047], ["O", "2a", 0.3658, 0.9183, 0.5802], ["O", "2a", 0.3915, 0.1751, 0.0885], ["O", "2a", 0.4051, 0.1939, 0.7365]], "relaxed_in": "r²SCAN", "starting_structure": "a calculated one from the Materials Project"}, "values": {"has_imaginary_modes": false, "highest_frequency_cm-1": 1247, "optical_frequencies_at_gamma_cm-1": [86, 104, 113, 121, 129, 144, 145, 159, 161, 162, 164, 175, 184, 207, 208, 248, 255, 259, 284, 301, 310, 314, 323, 325, 344, 363, 367, 377, 383, 400, 419, 419, 434, 450, 455, 505, 510, 523, 530, 538, 540, 548, 557, 572, 592, 604, 622, 740, 758, 927, 944, 1018, 1024, 1066, 1071, 1072, 1088, 1089, 1102, 1121, 1127, 1134, 1206], "highest_longitudinal_frequency_at_gamma_cm-1": 1247, "frequencies_at_zone_boundary_cm-1": {"q = (0, 0, 1/2)": [55, 71, 76, 95, 100, 102, 110, 119, 133, 145, 157, 162, 174, 176, 191, 202, 203, 208, 238, 249, 273, 290, 305, 307, 314, 318, 330, 351, 360, 365, 371, 383, 400, 409, 415, 443, 455, 461, 506, 507, 521, 529, 544, 544, 559, 565, 591, 607, 613, 628, 740, 751, 967, 983, 1022, 1027, 1067, 1074, 1074, 1083, 1097, 1100, 1125, 1139, 1163, 1212], "q = (0, 1/2, 0)": [62, 62, 76, 76, 93, 93, 121, 121, 140, 140, 158, 158, 169, 169, 182, 182, 209, 209, 254, 254, 281, 281, 303, 303, 318, 318, 331, 331, 368, 368, 383, 383, 411, 411, 427, 427, 463, 463, 509, 509, 526, 526, 543, 543, 553, 553, 586, 586, 616, 616, 753, 753, 935, 935, 1022, 1022, 1072, 1072, 1087, 1087, 1102, 1102, 1129, 1129, 1205, 1205], "q = (1/2, 0, 1/2)": [64, 77, 89, 100, 107, 108, 117, 135, 143, 144, 149, 162, 188, 189, 191, 203, 204, 221, 247, 247, 268, 278, 299, 299, 309, 314, 338, 341, 352, 363, 374, 388, 406, 413, 421, 444, 449, 454, 502, 502, 529, 530, 532, 542, 559, 564, 583, 593, 608, 618, 749, 751, 930, 941, 1019, 1026, 1062, 1067, 1077, 1080, 1108, 1109, 1131, 1147, 1183, 1247], "q = (1/2, 1/2, 1/2)": [64, 64, 103, 103, 113, 113, 128, 128, 142, 142, 152, 152, 188, 188, 195, 195, 217, 217, 249, 249, 272, 272, 301, 301, 313, 313, 336, 336, 352, 352, 378, 378, 412, 412, 430, 430, 450, 450, 502, 502, 530, 530, 540, 540, 562, 562, 588, 588, 614, 614, 750, 750, 936, 936, 1021, 1021, 1064, 1064, 1083, 1083, 1105, 1105, 1133, 1133, 1221, 1221], "q = (0, 1/2, 1/2)": [66, 66, 76, 76, 96, 96, 136, 136, 143, 143, 160, 160, 165, 165, 196, 196, 206, 206, 248, 248, 282, 282, 307, 307, 314, 314, 339, 339, 361, 361, 373, 373, 406, 406, 424, 424, 463, 463, 504, 504, 526, 526, 547, 547, 562, 562, 597, 597, 619, 619, 746, 746, 961, 961, 1025, 1025, 1071, 1071, 1087, 1087, 1106, 1106, 1126, 1126, 1191, 1191], "q = (1/2, 0, 0)": [66, 67, 90, 101, 111, 121, 133, 134, 147, 155, 160, 169, 169, 184, 192, 205, 205, 216, 243, 248, 268, 273, 297, 299, 311, 318, 327, 343, 359, 365, 370, 372, 397, 404, 425, 432, 448, 451, 504, 507, 532, 535, 538, 545, 575, 577, 590, 591, 608, 620, 741, 743, 929, 947, 1021, 1025, 1063, 1068, 1082, 1092, 1105, 1112, 1127, 1144, 1211, 1213], "q = (1/2, 1/2, 0)": [82, 82, 90, 90, 105, 105, 128, 128, 151, 151, 165, 165, 181, 181, 200, 200, 221, 221, 244, 244, 265, 265, 295, 295, 323, 323, 329, 329, 361, 361, 371, 371, 402, 402, 424, 424, 449, 449, 508, 508, 534, 534, 542, 542, 574, 574, 592, 592, 615, 615, 743, 743, 938, 938, 1022, 1022, 1063, 1063, 1081, 1081, 1113, 1113, 1141, 1141, 1210, 1210]}, "dispersion_cm-1": {"(ζ, 0, 0)": {"ζ = 0": [0, 0, 0, 86, 104, 113, 121, 132, 144, 145, 159, 161, 164, 168, 175, 185, 207, 215, 248, 255, 260, 293, 301, 314, 315, 323, 337, 363, 365, 367, 377, 383, 400, 419, 424, 434, 450, 455, 506, 510, 523, 530, 540, 544, 548, 572, 574, 604, 609, 623, 741, 758, 944, 952, 1019, 1024, 1066, 1071, 1074, 1089, 1091, 1102, 1122, 1134, 1206, 1219], "ζ = 1/4*": [50, 65, 83, 95, 100, 119, 120, 128, 139, 147, 154, 163, 173, 179, 186, 194, 203, 214, 239, 261, 273, 282, 296, 305, 314, 321, 337, 344, 362, 368, 372, 376, 400, 410, 424, 434, 449, 451, 504, 507, 527, 532, 541, 545, 566, 572, 584, 602, 605, 621, 738, 752, 935, 951, 1021, 1024, 1067, 1070, 1075, 1089, 1103, 1112, 1120, 1137, 1204, 1218], "ζ = 1/2": [66, 67, 90, 101, 111, 121, 133, 134, 147, 155, 160, 169, 169, 184, 192, 205, 205, 216, 243, 248, 268, 273, 297, 299, 311, 318, 327, 343, 359, 365, 370, 372, 397, 404, 425, 432, 448, 451, 504, 507, 532, 535, 538, 545, 575, 577, 590, 591, 608, 620, 741, 743, 929, 947, 1021, 1025, 1063, 1068, 1082, 1092, 1105, 1112, 1127, 1144, 1211, 1213]}, "(0, ζ, 0)": {"ζ = 0": [0, 0, 0, 87, 104, 114, 121, 129, 144, 145, 160, 162, 164, 168, 180, 184, 208, 210, 248, 256, 259, 284, 307, 310, 318, 323, 325, 344, 367, 374, 379, 383, 400, 419, 421, 436, 455, 470, 505, 515, 523, 530, 538, 542, 548, 557, 582, 592, 609, 623, 749, 758, 927, 948, 1018, 1025, 1071, 1073, 1075, 1088, 1093, 1121, 1127, 1127, 1205, 1206], "ζ = 1/4*": [34, 41, 52, 83, 101, 107, 116, 129, 141, 143, 157, 161, 166, 171, 179, 185, 207, 210, 251, 258, 265, 285, 305, 308, 318, 321, 325, 340, 367, 372, 381, 383, 403, 418, 422, 433, 457, 468, 506, 513, 524, 529, 540, 543, 550, 556, 583, 590, 611, 621, 750, 757, 929, 944, 1019, 1024, 1071, 1072, 1080, 1088, 1094, 1115, 1128, 1129, 1205, 1206], "ζ = 1/2": [62, 62, 76, 76, 93, 93, 121, 121, 140, 140, 158, 158, 169, 169, 182, 182, 209, 209, 254, 254, 281, 281, 303, 303, 318, 318, 331, 331, 368, 368, 383, 383, 411, 411, 427, 427, 463, 463, 509, 509, 526, 526, 543, 543, 553, 553, 586, 586, 616, 616, 753, 753, 935, 935, 1022, 1022, 1072, 1072, 1087, 1087, 1102, 1102, 1129, 1129, 1205, 1205]}, "(0, 0, ζ)": {"ζ = 0": [0, 0, 0, 86, 106, 113, 121, 131, 145, 146, 159, 161, 163, 165, 175, 192, 207, 214, 248, 255, 259, 295, 301, 311, 314, 323, 330, 358, 363, 372, 377, 385, 400, 419, 420, 434, 450, 455, 505, 510, 524, 530, 540, 548, 548, 568, 572, 604, 622, 630, 741, 759, 944, 990, 1021, 1024, 1066, 1071, 1073, 1089, 1099, 1102, 1127, 1134, 1160, 1220], "ζ = 1/4*": [35, 45, 69, 91, 94, 106, 121, 128, 132, 149, 153, 162, 170, 176, 181, 194, 207, 212, 242, 249, 268, 294, 305, 308, 314, 319, 334, 350, 362, 368, 377, 382, 399, 414, 416, 439, 454, 458, 504, 508, 523, 531, 539, 549, 555, 567, 581, 604, 620, 628, 741, 754, 954, 988, 1022, 1025, 1066, 1072, 1073, 1086, 1098, 1101, 1125, 1137, 1161, 1216], "ζ = 1/2": [55, 71, 76, 95, 100, 102, 110, 119, 133, 145, 157, 162, 174, 176, 191, 202, 203, 208, 238, 249, 273, 290, 305, 307, 314, 318, 330, 351, 360, 365, 371, 383, 400, 409, 415, 443, 455, 461, 506, 507, 521, 529, 544, 544, 559, 565, 591, 607, 613, 628, 740, 751, 967, 983, 1022, 1027, 1067, 1074, 1074, 1083, 1097, 1100, 1125, 1139, 1163, 1212]}}, "density_of_states": {"bin_width_cm-1": 100, "percent_of_modes": [6, 18, 11, 14, 9, 15, 3, 3, 0, 3, 10, 7, 2]}, "mean_frequency_cm-1": 498, "mean_frequency_by_element_cm-1": {"Li": 355, "In": 174, "P": 646, "O": 522}, "debye_temperature_of_the_mean_frequency_K": 955, "widest_gap_cm-1": 168, "branch_groups": [{"branches": 18, "range_cm-1": [0, 223], "kinetic_energy_percent": {"O": 57, "In": 27, "P": 14}}, {"branches": 20, "range_cm-1": [232, 470], "kinetic_energy_percent": {"O": 62, "Li": 25}}, {"branches": 2, "range_cm-1": [499, 515], "kinetic_energy_percent": {"O": 76, "P": 18}}, {"branches": 10, "range_cm-1": [521, 635], "kinetic_energy_percent": {"O": 72, "P": 24}}, {"branches": 2, "range_cm-1": [738, 759], "kinetic_energy_percent": {"P": 51, "O": 49}}, {"branches": 2, "range_cm-1": [927, 1002], "kinetic_energy_percent": {"O": 78, "P": 22}}, {"branches": 2, "range_cm-1": [1018, 1027], "kinetic_energy_percent": {"O": 97}}, {"branches": 8, "range_cm-1": [1062, 1147], "kinetic_energy_percent": {"O": 64, "P": 36}}, {"branches": 2, "range_cm-1": [1158, 1247], "kinetic_energy_percent": {"O": 59, "P": 41}}], "zero_point_energy_meV_per_atom": 92.6, "vibrational_free_energy_meV_per_atom": {"50 K": 92, "100 K": 91, "200 K": 84, "298 K": 70, "600 K": -3, "1000 K": -150}, "vibrational_entropy_J_per_K_mol_atoms": {"50 K": 1.1, "100 K": 4.0, "200 K": 10.4, "298 K": 16.1, "600 K": 29.4, "1000 K": 41.0}, "isochoric_heat_capacity_J_per_K_mol_atoms": {"50 K": 2.4, "100 K": 6.4, "200 K": 12.4, "298 K": 16.1, "600 K": 21.5, "1000 K": 23.5}, "isochoric_specific_heat_at_298_K_J_per_g_K": 0.601, "mean_on_site_force_constant_N_per_m": {"Li": 57, "In": 293, "P": 1027, "O": 368}, "rms_displacement_along_one_axis_at_298_K_Å": {"Li": 0.126, "In": 0.077, "P": 0.076, "O": 0.103}, "rms_displacement_along_one_axis_at_0_K_Å": {"Li": 0.088, "In": 0.034, "P": 0.041, "O": 0.06}, "rms_displacement_by_axis_at_298_K_Å": {"Li": {"a": 0.13, "b": 0.113, "c": 0.129}, "In": {"a": 0.077, "b": 0.071, "c": 0.077}, "P": {"a": 0.075, "b": 0.077, "c": 0.074}, "O": {"a": 0.104, "b": 0.097, "c": 0.107}}}, "ground_state": {"method": "r²SCAN", "program": "dft", "energy_above_hull_meV_per_atom": 0, "magnetic_order": "none"}, "notes_on_the_results": {"notes": ["The zone's boundary is listed only where a wave doubles the cell. The softest mode there has 39% of its kinetic energy on O, 38% on In and 21% on P, and moves the atoms mostly along a. O moves furthest."]}, "run_times": {"this_property": ["r²SCAN single point, 69 runs (22 atoms, 48 k-points): 18 to 25 s each on 4 vCPUs (AMD EPYC), summing to 26 min.", "r²SCAN single point, 234 runs (44 atoms, 24 k-points): 11 to 21 s each on 16 vCPUs (AMD EPYC), summing to 61 min.", "r²SCAN DFPT permittivity and Born charges with their ground state (22 atoms, 40 k-points, further k-points of its own for the field's response): 16 s on 16 vCPUs (AMD EPYC).", "phonopy, phonon spectrum and thermal properties from given force constants (22 atoms): 6 s on 4 vCPUs (AMD EPYC).", "phonopy, phonon density of states from given force constants (22 atoms): 3 s on 4 vCPUs (AMD EPYC).", "phonopy, phonon dispersion from given force constants (22 atoms): 2 s on 4 vCPUs (AMD EPYC).", "Together these used 18 vCPU-hours."]}}